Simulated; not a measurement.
{"formula": "Sr2MnPt4Ga3", "space_group": "P-4m2", "property": "altermagnetism and spin splitting", "method": {"name": "r²SCAN", "program": "dft", "known_error": "Its classing of a given order agreed with a second analysis for all 137 antiferromagnets in our tests, so it is as sure as the calculated order and structure."}, "notes": ["In the calculated order, spins are opposed in all of the Mn–Mn pairs at 4.25 Å and in none at 6.01 Å. The real crystal's pattern can be another.", "The values leave out spin–orbit coupling.", "The remaining notes are on the crystal's structure and ground state.", "r²SCAN can give a metal moments that are too large, or that the real one lacks, and can choose the wrong order."], "values": {"is_altermagnet": false, "largest_spin_moment_within_a_sphere_μB": 4.03}, "structure": {"cell": {"a": 4.25, "c": 10.875}, "sites": [["Sr", "2g", 0, 0.5, 0.2526], ["Mn", "1a", 0, 0, 0], ["Pt", "1c", 0.5, 0.5, 0.5], ["Pt", "1d", 0, 0, 0.5], ["Pt", "2g", 0, 0.5, 0.8643], ["Ga", "1b", 0.5, 0.5, 0], ["Ga", "2g", 0, 0.5, 0.6293]], "relaxed_in": "r²SCAN", "starting_structure": "a calculated one from the Alexandria database"}, "ground_state": {"method": "r²SCAN", "program": "dft", "energy_above_hull_meV_per_atom": 9, "magnetic_order": "antiferromagnetic"}, "notes_on_the_results": {"notes": ["It isn't an altermagnet, since a translation takes one spin's atoms to the other's, which makes the two spins' bands the same at every k-point. None of the orders that were searched is one."]}}